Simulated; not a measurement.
{"formula": "Zr", "space_group": "P6_3/mmc", "property": "sound speeds, the Debye temperature, and rough estimates of the thermal conductivity", "method": {"name": "Christoffel's equation for sound, starting from the crystal as relaxed in revTPSS", "program": "VASP 6.6.1", "run_in": "revTPSS", "by_quantity": ["Debye temperature, longitudinal speed of sound, transverse speed of sound: revTPSS, from the elastic constants"], "in_general": "The elastic constants, from strained cells in the ground state's own method, give the speeds and the Debye temperature. Cahill's model gives the conductivity of a glass, and Slack's formula a rough one for the crystal, with no scattering calculated and the anharmonicity guessed from Poisson's ratio. In our test on 51 measured crystals, with r²SCAN's elastic constants, Slack's was typically off by a factor of 2.6, either way. The ground state's own program gives the stresses. Our own scripts fit the elastic constants to them, and apply the published formulas."}, "structure": {"cell": {"a": 3.207, "c": 5.136}, "sites": [["Zr", "2c", "1/3", "2/3", 0.25]], "relaxed_in": "revTPSS", "starting_structure": "a measured one from the Crystallography Open Database"}, "values": {"longitudinal_sound_speed_of_a_polycrystal_in_km/s": 4.71, "shear_sound_speed_of_a_polycrystal_in_km/s": 2.33, "Debye_mean_of_the_sound_speeds_in_km/s": 2.6, "highest_sound_speed_in_any_direction_in_km/s": 5.16, "lowest_sound_speed_in_any_direction_in_km/s": 2.01, "acoustic_impedance_of_a_polycrystal_in_MRayl": 31.2, "Debye_temperature_from_the_elastic_constants_in_K": 273, "least_lattice_thermal_conductivity_at_300_K_by_Cahill's_model_in_W/(m_K)": 0.6, "lattice_thermal_conductivity_at_300_K_by_Slack's_formula_in_W/(m_K)": null}, "notes_on_the_results": {"notes": ["Sound, from the elastic constants by VASP's revTPSS: in a polycrystal 4.71 km/s lengthwise and 2.33 in shear, from a bulk modulus of 99.2 GPa, a shear modulus of 35.9 GPa and a density of 6.62 g/cm³. Its acoustic impedance is 31.2 MRayl.", "The three waves' speeds in km/s are 4.78, 2.49 and 2.01 along a; 5.16, 2.01 and 2.01 along c. Over all directions they range from 2.01 to 5.16.", "Debye temperature: 273 K, from a mean speed of 2.60 km/s, which is over the single crystal's directions and weights the slowest waves most.", "Cahill's model gives 0.60 W/(m K) at 300 K for the conductivity that its lattice would have as a glass, which is roughly the least that it could have.", "In revTPSS it is a metal, whose electrons carry and scatter heat, so Slack's estimate is left out."]}, "run_times": {"this_calculation": ["The learned potential PET-OMat, finite-difference Hessian to precondition DFT's relaxation, 4 runs (2 atoms): 1 to 9 s each on 4 vCPUs (Intel Xeon), summing to 20 s.", "VASP, revTPSS relaxation in a fixed cell for the elastic constants, 2 runs (2 atoms, 10,000 k-points, 1 step): 60 to 84 s each on 16 vCPUs.", "VASP, revTPSS relaxation in a fixed cell for the elastic constants, 2 runs (2 atoms, 10,000 k-points): 11 min (3 steps) and 17 min (7 steps) on 32 vCPUs (AMD EPYC).", "Together these used 16 vCPU-hours."]}}